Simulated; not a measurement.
{"formula": "In9Sn2Bi", "space_group": "P4/mmm", "property": "relaxed structure and formation energy", "method": {"name": "r²SCAN", "program": "dft", "known_error": "On alloys and other crystals with few anions or none in our tests, it missed measured formation enthalpies by 0.05 eV per atom and volumes by 1.5% on average. Its competing phases and elements may have used any of our builds. Put on one zero, their energies agreed within 0.13 meV per atom in nine of ten, but about one magnetic run in fifty ended in another state."}, "notes": ["A learned potential took the relaxation's first steps, and DFT finished it. No distortion of lower symmetry was looked for, except any that an order of spins or orbitals brings, so the crystal may be unstable against one.", "The hull is built from a list of measured and predicted phases of these elements, in the same method. Most of those were relaxed by a learned potential and then loosely by DFT, which in a few left the potential's cell as it was.", "Without spin–orbit coupling, which lowers free atoms of Tl, Pb, Bi and Po, the cohesive energy is too high.", "The states at the Fermi level are averaged over about 0.1 eV.", "A label such as In1 counts that element's sites, in the structure's order.", "The formation energy is relative to tetragonal In, grey Sn and rhombohedral Bi.", "Our list of phases has no other structure of this formula, so none was compared.", "r²SCAN puts grey tin, the reference for Sn, about 0.1 eV per atom too far below white tin, the metal (against the real difference in Mehl et al., arXiv:2010.07168). So a metal's formation energy can be about 0.1 eV too high for each Sn atom, as our fit to measured intermetallics also finds, with a wide scatter. That changes its energy above the hull only where elemental Sn is a competing phase."], "values": {"formation_energy_eV_per_atom": 0.06, "energy_above_hull_meV_per_atom": 87, "cohesive_energy_eV_per_atom": 2.47, "band_gap_eV": 0.0, "states_at_fermi_level_per_eV_per_atom": 0.44, "unenhanced_sommerfeld_coefficient_mJ_per_K2_per_mol_of_atoms": 1.05, "density_g_per_cm3": 7.52, "volume_Å3_per_atom": 27.25, "magnetic_order": "none", "formation_energy_with_spin_orbit_eV_per_atom": 0.061, "band_gap_with_spin_orbit_eV": 0.0, "states_at_fermi_level_with_spin_orbit_per_eV_per_atom": null, "dimensions_of_bonding": 3, "is_polar": false, "nearest_neighbours_Å": {"In–Sn": 3.33, "In–In": 3.35, "In–Bi": 3.38}, "neighbours": {"In1": "4 Bi at 3.38 Å and 8 In at 3.42 Å [cuboctahedron]", "In2": "4 Sn at 3.33 Å and 8 In (4 at 3.37 and 4 at 3.38 Å) [cuboctahedron]", "In3": "8 In (4 at 3.35 and 4 at 3.37 Å) and 4 Sn at 3.38 Å [cuboctahedron]", "In4": "8 In (2 at 3.35, 4 at 3.38 and 2 at 3.42 Å), 2 Sn at 3.39 Å and 2 Bi at 3.42 Å [cuboctahedron]", "Sn": "12 In (4 at 3.33, 4 at 3.38 and 4 at 3.39 Å) [cuboctahedron]", "Bi": "12 In (4 at 3.38 and 8 at 3.42 Å) [cuboctahedron]"}, "lowest_mixture_of_other_formulas": [{"formula": "In", "space_group": "Cmce", "share_of_atoms": 0.667, "formation_energy_eV_per_atom": -0.019, "lies_below_the_elements_reference": true, "structure_is_by_analogy": true}, {"formula": "InBi", "space_group": "F-43m", "share_of_atoms": 0.167, "formation_energy_eV_per_atom": -0.087, "structure_is_from": "the Materials Project"}, {"formula": "Sn", "share_of_atoms": 0.167}], "energy_above_that_mixture_meV_per_atom": 87}, "structure": {"cell": {"a": 4.774, "c": 14.346}, "sites": [["In", "1a", 0, 0, 0], ["In", "2e", 0, 0.5, 0.5], ["In", "2g", 0, 0, 0.3345], ["In", "4i", 0, 0.5, 0.1706], ["Sn", "2h", 0.5, 0.5, 0.3381], ["Bi", "1c", 0.5, 0.5, 0]], "relaxed_in": "r²SCAN", "before_relaxation": {"source": "a calculated one from the Alexandria database", "space_group": "P4/mmm", "cell": {"a": 4.987, "c": 13.396}, "sites": [["In", "1a", 0, 0, 0], ["In", "2e", 0, 0.5, 0.5], ["In", "2g", 0, 0, 0.3359], ["In", "4i", 0, 0.5, 0.172], ["Sn", "2h", 0.5, 0.5, 0.3361], ["Bi", "1c", 0.5, 0.5, 0]]}}, "notes_on_the_results": {"notes": ["The values with spin–orbit coupling rest on a further run, with no atom moved. All the others leave it out. Its states at the Fermi level have no value with spin–orbit coupling, since the further runs, on their own k-points, don't agree well enough with the ground state.", "The InBi in the mixture lies 63 meV per atom below a measured form, which is in space group P4/nmm (COD 9008957).", "The relaxed crystal is itself among the listed phases, one from Alexandria.", "No moments survive from a start with parallel spins."]}, "run_times": {"relaxation_and_ground_state": ["The learned potential PET-MAD, first guess at the structure, which DFT may not use (12 atoms): 13 s on 4 vCPUs (AMD EPYC).", "r²SCAN single point, 3 runs (12 atoms): from 15 s (32 k-points, spin-polarised) to 27 s (128 k-points, spin-polarised, light settings) on 4 vCPUs, summing to 58 s.", "r²SCAN relaxation, 3 runs (12 atoms): from 7 s (128 k-points, 2 steps) to 26 s (288 k-points, 6 steps) on 16 vCPUs (AMD EPYC), summing to 46 s.", "r²SCAN single point with band energies (12 atoms, 128 k-points, bands at 85 k-points): 9 s on 16 vCPUs (AMD EPYC).", "r²SCAN single point with density of states (12 atoms, 72 k-points, 576-point k-mesh for the density of states): 7 s on 16 vCPUs (AMD EPYC).", "r²SCAN+SOC single point with density of states (12 atoms, 72 k-points, 576-point k-mesh for the density of states): 23 s on 16 vCPUs (AMD EPYC).", "Together these used 27 vCPU-minutes."]}}